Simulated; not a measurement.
{"formula": "CaPd2Al", "space_group": "R-3m", "property": "Bader charges", "method": {"name": "r²SCAN, with Bader's analysis of the density", "program": "our DFT code", "known_error": "In our tests on over 100 crystals, our DFT code's and VASP's mean charges of an element differed by 0.01 e in the median, and by about 0.3 e at most, in perchlorates, where our DFT code's match a calculation with all the electrons."}, "notes": ["A Bader charge is not an oxidation state: in a salt it's usually smaller, and in an alloy it also counts how the atoms share the space.", "Our own script averages the atoms' charges, and gives any maximum of the density on a bond between two like atoms of a non-metal or metalloid to those atoms.", "Electrons between the atoms, as in an electride, count as an atom's unless the density has a maximum there."], "values": {"mean_charges_e": {"Ca": 1.41, "Pd": -1.47, "Al": 1.52}, "mean_basin_volumes_Å3": {"Ca": 14.2, "Pd": 27.3, "Al": 10.9}}, "structure": {"cell": {"a": 4.344, "c": 14.629}, "sites": [["Ca", "3a", 0, 0, 0], ["Pd", "6c", 0, 0, 0.2051], ["Al", "3b", 0, 0, 0.5]], "relaxed_in": "r²SCAN", "starting_structure": "a calculated one from the Alexandria database"}, "ground_state": {"method": "r²SCAN", "program": "our DFT code", "energy_above_hull_meV_per_atom": 76, "magnetic_order": "none"}, "run_times": {"this_property": ["Our DFT code, r²SCAN single point with Bader charges (4 atoms, 2,700 k-points): 36 s on 4 vCPUs (Intel Xeon)."]}}